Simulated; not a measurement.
{"step": "CHNH2* → CNH2* + H*", "face": "RuAl(100)", "about": "Part of a network of reactions for the thermal atomic layer deposition of RuAl on itself. The slab was cut from the crystal at rev-vdW-DF2's lattice (a = 2.993 Å), and is 8.8 Å thick, with its lowest 57% of atoms held and Al outermost. In rev-vdW-DF2 it had the lowest surface energy of 8 endings of 5 low-index faces that aren't polar, each in its smallest cell, at chemical potentials midway between those of the film's equilibria with its two neighbouring solids. In rev-vdW-DF2's tests of this slab with Cl, CO and an adatom, a finer k-mesh than the energies' moved an energy of adsorption by up to 0.02 eV (0.9%), a wider cell (where the site was the same) by 0.02 eV (0.9%), and more held layers by 0.02 eV (1.2%), where the percentages are of those energies' mean size.", "method": "Plane-wave PAW DFT in our DFT code. rev-vdW-DF2 made the structures and vibrations, from starts that learned potentials proposed, and r²SCAN+rVV10, optB88-vdW and RPBE are single points on those structures. optB88-vdW is close kin to rev-vdW-DF2, so their agreement shows little, and RPBE has no dispersion, so it binds large fragments too weakly. A star marks what is adsorbed. Each fragment is alone in its cell on a clean face, where a film that grows is crowded and rough. Energies are electronic, with no zero-point energy unless they say so. The slab is Al48Ru36, with its lowest 48 atoms held, in a cell of 1.07 nm² by 25 Å, with a dipole correction. Its k-mesh is 2×2 shifted for structures and 3×3 for energies, which are extrapolated from a Gaussian smearing of 0.2 eV. Each energy had a search for lower electronic states. rev-vdW-DF2's also tested for a magnet, and the other methods have spin only where it found one. Wavenumbers are with the slab held still, so by the reduced mass the stretch of a bond to one of its atoms is too low, by up to about half where that atom is much the lighter. Reactants and products are each at their lowest found, and apart, from runs that aren't among those timed here. Atoms count as bonded within 1.22 times the sum of their covalent radii plus 0.1 Å, and hollows of different stacking aren't told apart.", "search": "The learned potential PET-MAD began 18 scans and 40 guesses with the bonds half made, and refined the lowest, which it also tried at 24 other places. Another learned potential climbed from 32 copies of the lowest tops. DFT tried 3 of the lowest paths, and a lower one may exist. Moves between sites and conformers are taken to be faster than the step. One calculator jumped between all these structures, which is the likely cause of any warning on its trajectory's energy.", "known_errors": ["Against 15 barriers of small molecules on Ru, Rh, Ir and NiAl, derived from measurements (three are those of functionals that match molecular beams, one of them RPBE), the mean absolute error was 0.41 eV (46% of the mean size) in rev-vdW-DF2, 0.50 (55%) in r²SCAN+rVV10, 0.35 (39%) in optB88-vdW and 0.16 (18%) in RPBE. On average rev-vdW-DF2 put the 7 from the gas 0.56 eV (77%) too low, the 5 splittings on the surface 0.29 eV (31%) too low and the 3 recombinations 0.28 eV (22%) too high. In rev-vdW-DF2, 29 differences between them of over 0.2 eV (0.87 on average) were 58% off, and 86% had the right sign. So rev-vdW-DF2 missed our pass mark (0.2 eV and 25%, with differences under 50% off and 85% right in sign). RPBE met it. Trends between faces are barely tested. No measured case had a halogen, a precursor or a large ligand, or was on Mo or a silicide.", "A random 162 steps were searched again on PET-MAD alone, about three times as hard and from another seed. In rev-vdW-DF2 its top was over 0.1 eV lower (about 14% of a typical barrier) in 24, and that much higher in 11. Only 10 of the lower ones were converged saddles that lead to the products, and those were at most 0.5 eV lower.", "As a test of the program alone, VASP made r²SCAN+rVV10 single points on the same structures for 1099 steps of smaller fragments without spin. Its barriers differed from our DFT code's by a mean 0.004 eV (0.6% of their mean size), and by at most 0.03."], "outcome": "The top is a saddle that was converged on DFT's forces, with a negative curvature along its mode. DFT relaxations from its two sides gave the structures before and after it. Those could stop at 0.05 eV/Å, so either may be a shelf and no true minimum.", "top_above_the_reactants_eV": {"rev-vdW-DF2": 1.05, "r²SCAN+rVV10": 1.16, "optB88-vdW": 1.06, "RPBE": 1.1, "range": "0.11 eV, 10% of their mean size (0.11 eV without RPBE)"}, "reaction_energy_eV": {"rev-vdW-DF2": 0.56, "r²SCAN+rVV10": 0.83, "optB88-vdW": 0.48, "RPBE": 0.47, "range": "0.36 eV, 62% of their mean size (0.35 eV without RPBE)", "signs": "agree"}, "rates": {"about": "By transition-state theory, at kT/h over the highest in free energy of the top and the two sides, with no tunnelling, diffusion or count of equivalent paths. Where two fragments meet, a constant is per site, and is to be multiplied by both coverages. The adsorbate's atoms vibrate harmonically on a rigid slab, with imaginary modes and those under 50 cm⁻¹ raised to that, which understates the entropy of what is loosely bound.", "°C": [200, 300, 400], "forward": {"rev-vdW-DF2_zero_point_change_to_the_top_eV": -0.15, "rev-vdW-DF2_prefactor_over_the_top_at_300_°C_per_s": "6.6e+12", "log10_rate_constant_per_s": {"rev-vdW-DF2": [3.1, 4.9, 6.1], "r²SCAN+rVV10": [1.9, 3.9, 5.3], "optB88-vdW": [3.1, 4.8, 6.1], "RPBE": [2.7, 4.5, 5.8], "range": [1.2, 1.0, 0.8], "range_without_RPBE": [1.2, 1.0, 0.8]}}, "backward": {"rev-vdW-DF2_zero_point_change_to_the_top_eV": -0.03, "rev-vdW-DF2_prefactor_over_the_top_at_300_°C_per_s": "7.0e+12", "log10_rate_constant_per_s": {"rev-vdW-DF2": [7.9, 8.8, 9.4], "r²SCAN+rVV10": [9.6, 10.2, 10.6], "optB88-vdW": [6.9, 8.0, 8.7], "RPBE": [6.5, 7.6, 8.4], "range": [3.1, 2.6, 2.2], "range_without_RPBE": [2.7, 2.2, 1.9]}}}, "in_rev-vdW-DF2": {"apart": {"CHNH2*": "C to 2 Al and 1 Ru; N to 1 Al", "CNH2*": "C to 3 Al and 1 Ru; N to 1 Al", "H*": "H to 1 Al"}, "along_the_path": {"before": {"eV_against_the_top_on_the_structures_mesh": -1.06, "parting_C1–H2_Å": 1.12, "bonded": "C to 2 Al and 1 Ru; N to 1 Al"}, "top": {"eV_against_the_top_on_the_structures_mesh": 0.0, "parting_C1–H2_Å": 1.92, "bonded": "C to 3 Al and 1 Ru; H to 1 Al; N to 1 Al"}, "after": {"eV_against_the_top_on_the_structures_mesh": -0.14, "parting_C1–H2_Å": 2.73, "bonded": "C to 3 Al and 1 Ru; H to 1 Al; N to 1 Al"}}, "at_the_top": {"bonds_to_the_slab_Å": {"C1–Al(s)": [1.93, 2.35, 2.36], "C1–Ru(s)": [2.09], "H2–Al(s)": [1.68], "N3–Al(s)": [2.11]}, "own_bonds_Å": {"C1–N3": 1.45, "N3–H4": 1.03, "N3–H5": 1.03}, "bader_charge_e": -1.81, "bader_charges_e": {"C1": -0.72, "H2": -0.59, "N3": -1.2, "H4": 0.37, "H5": 0.33}, "work_function_eV": {"clean": 3.36, "with_it": 3.22}, "d_band_centre_of_the_bonded_atoms_when_clean_eV": -1.24, "largest_move_of_a_slab_atom_Å": 0.24, "wavenumbers_cm-1": "608i 208 257 347 475 493 586 605 837 1050 1122 1545 1553 3173 3361", "structure_Å": "C1 0.00 0.00 0.91; H2 -1.53 -0.73 1.82; N3 1.06 -0.34 1.84; H4 1.07 0.23 2.70; H5 1.16 -1.34 2.08; Ru(s) 0.05 -0.53 -1.11; Al(s) -0.43 1.71 0.11; Al(s) 2.22 -0.09 0.10; Al(s) -2.05 -0.93 0.24"}}, "run_times": ["a search for a fragment's poses with the learned potential PET-MAD (89 atoms): 173 s on 16 vCPUs (AMD EPYC).", "a search for a step's saddles with the learned potential PET-MAD (89 atoms): 740 s on 16 vCPUs (AMD EPYC).", "rev-vdW-DF2 search for a saddle and its ends in our DFT code, with the learned potential PET-MAD choosing the steps, 2 runs (89 atoms): 404 to 556 s each on 16 vCPUs (AMD EPYC).", "rev-vdW-DF2 relaxation of a slab in our DFT code (84 atoms): 28 s on 16 vCPUs (AMD EPYC).", "rev-vdW-DF2 single point on a slab in our DFT code, with a search for lower electronic states, 3 runs (84 to 89 atoms): 19 to 304 s each on 16 vCPUs (AMD EPYC).", "r²SCAN+rVV10 single point on a slab in our DFT code, with a search for lower electronic states, 2 runs (84 to 89 atoms): 89 to 168 s each on 16 vCPUs (AMD EPYC).", "optB88-vdW single point on a slab in our DFT code, with a search for lower electronic states, 2 runs (84 to 89 atoms): 42 to 49 s each on 16 vCPUs (AMD EPYC, Intel Xeon).", "RPBE single point on a slab in our DFT code, with a search for lower electronic states, 2 runs (84 to 89 atoms): 21 to 38 s each on 16 vCPUs (AMD EPYC).", "searches for saddles and their ends with a learned potential, and not DFT (89 atoms): 10 s on one shared H100.", "rev-vdW-DF2 force constants of an adsorbate by finite differences in our DFT code (89 atoms): 576 s on 16 vCPUs (AMD EPYC)."]}